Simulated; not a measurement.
{"formula": "B2O3", "space_group": "Cmc2_1", "property": "point defect", "of": {"defect": "Ge on B's site"}, "method": {"name": "HSE06 supercell at one k-point, with the atoms held where r²SCAN left them after a search in PBEsol, and corrected for its size", "program": "VASP 6.6.1, with our DFT code for the band gap and the permittivities, and pydefect 0.10.1 for the correction"}, "notes": ["Charges from +1 to −3 were calculated, in a supercell of 120 atoms whose images lie 10.0 Å apart. There, at one mean-value k-point, away from Γ, VASP relaxed 20 defect structures with PBEsol, and then, with r²SCAN, the best at each charge that the defect held. A relaxation stops, often at its first step in the second functional, once it is predicted to gain under 4 meV more in the first or 8 meV in the second, and that gain is counted. One that runs out of steps may have up to 50 meV left. The size correction (after Kumagai and Oba) uses a static permittivity of 6.1 to 6.3 by axis.", "Only the nearest neighbours are listed, so longer bonds may be left out.", "The remaining notes are on the crystal's structure and ground state.", "The measured crystal that matches it was made under high pressure, and may be only metastable at normal pressure.", "A real form can lie above another if it is made at high pressure or temperature. DFT can also misrank two forms, as r²SCAN puts rutile above anatase, and hcp Co above bcc.", "The gap in r²SCAN is typically 20 to 30% too narrow, by our tests."], "caution": "Some of these results are doubtful; see the notes after them.", "structure": {"cell": {"a": 7.809, "b": 4.617, "c": 4.132}, "sites": [["B", "8b", 0.1651, 0.1591, 0], ["O", "4a", 0, 0.2453, 0.9325], ["O", "8b", 0.2091, 0.1304, 0.3505]], "relaxed_in": "r²SCAN", "starting_structure": "a measured one from the Crystallography Open Database"}, "values": {"host_band_gap_eV": 10.64, "stable_charges": null, "transition_levels": [{"charges": "+1/-1", "above_valence_band_eV": 4.91, "below_conduction_band_eV": 5.73}, {"charges": "-1/-3", "above_valence_band_eV": null, "below_conduction_band_eV": null}]}, "ground_state": {"method": "r²SCAN", "program": "our DFT code", "energy_above_hull_meV_per_atom": 11, "magnetic_order": "none"}, "notes_on_the_results": {"notes": ["VASP then ran HSE06 on five of the defect's structures and on the perfect cell, with the atoms held. Those are the states that were stable in r²SCAN or might become so, and the hybrid hasn't tested any other charge. The valence-band top is the perfect cell's highest level, moved by r²SCAN's step from its k-point to the true top, and the gap of 10.6 eV is HSE06's by our DFT code.", "The study in r²SCAN has these doubts. At a charge of −3, but for the move of the conduction-band bottom to HSE06's, electrons are bound hardly more deeply than in the perfect crystal, if at all, and may lie on the host. So that charge isn't counted. Whether a charge more negative than −1 is stable isn't known, since that turns on an energy that this method can't give. The hybrid ran only on its structures, so a level beside a charge of −3 isn't settled here either.", "As the Fermi level rises through the gap, the defect's charge seems to go from +1 to −1, then −3. (+1/−1) lies 4.91 eV above the valence-band top and 5.73 eV below the conduction-band bottom. It takes more than one electron at once (negative U), and there the charge 0 lies 0.39 eV higher. (−1/−3) isn't settled, and came out 7.93 eV above the valence-band top and 2.71 eV below the conduction-band bottom. It takes more than one electron at once (negative U), and there the charge −2 lies 0.20 eV higher.", "Counting from the valence-band top, the study from r²SCAN's energies, in the same gap, has (+1/−1) at 4.95 eV; (−1/−3) at 7.92 eV. Not all of that study's levels are settled.", "At a charge of +1, it has 4 O at 1.68 to 1.77 Å, where B had 4 O at 1.38 to 1.51 Å. At a charge of −1, it has 3 O at 1.75 to 2.06 Å, where B had 4 O at 1.38 to 1.51 Å (of which 1 O is now 3.00 Å away), and lies 1.4 Å off the site. At a charge of −3, it has 2 O at 1.90 to 2.18 Å and 1 B at 1.93 Å, where B had 4 O at 1.38 to 1.51 Å (of which 2 O are now 2.47 to 2.95 Å away), and lies 1.5 Å off the site, and one O atom has moved 1.2 Å away from the defect's site.", "HSE06 often makes so wide a gap too narrow, by a few tenths of an eV or, in the widest, by over 2 eV, so levels may lie further from one edge or both than is given, and one just inside the true gap may be missed.", "The remaining notes are on the crystal's structure and ground state.", "The crystal lies 11 meV per atom above another structure of this formula, a measured one (COD 1510796) in space group P3_121."], "on_the_method": {"known_error": "Twenty donors' levels were 0.13 eV from measured ones on average, but the eight deeper than 0.1 eV were 0.3 off and the worst 1.2."}}, "run_times": {"this_property": ["Our DFT code, r²SCAN single point (10 atoms, 120 k-points): 6 s on 4 vCPUs (AMD EPYC).", "Our DFT code, HSE06 single point with band energies (10 atoms, 64 k-points, bands at 4 k-points): 16 s on 16 vCPUs (AMD EPYC).", "Our DFT code, r²SCAN single point with band energies (10 atoms, 7×7×7 k-mesh, bands at 4 k-points): 8 s on 4 vCPUs (AMD EPYC).", "Our DFT code, r²SCAN DFPT Γ-point phonons, permittivity and Born charges with their ground state (10 atoms, 120 k-points, further k-points of its own for the field's response): 11 s on 16 vCPUs (AMD EPYC).", "pydefect, finite-size charge corrections, 25 runs: 2 to 4 s each on 4 vCPUs, summing to 72 s.", "Its runs, timed or not, include those on the perfect crystal, and the semilocal search for the defect's structures."]}}